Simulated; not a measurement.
{"formula": "MgAg8Sn2", "space_group": "C2/m", "property": "plasma frequency and Fermi velocity", "method": {"name": "r²SCAN", "program": "The DFT code and BoltzTraP2 26.3.1", "known_error": "In our tests on 28 metals, its plasma frequencies missed the measured ones by 13% in the median and were mostly too high, most of all in the magnets Fe and FeSn, at 1.7 and 2.6 times the measured."}, "notes": ["BoltzTraP2 interpolated the bands from 2240 irreducible k-points. The sums over the Fermi surface are at 300 K, without spin–orbit coupling. The plasma frequency is Drude's, unscreened. All electrons are taken to have one mean free path λ, which isn't calculated. Correlations that make electrons heavier are left out.", "The remaining notes are on the crystal's structure and ground state.", "r²SCAN puts grey tin, the reference for Sn, about 0.1 eV per atom too far below white tin, the metal (against the real difference in Mehl et al., arXiv:2010.07168). So a metal's formation energy can be about 0.1 eV too high for each Sn atom, as our fit to measured intermetallics also finds, with a wide scatter. That changes its energy above the hull only where elemental Sn is a competing phase."], "structure": {"cell": {"a": 15.372, "b": 4.173, "c": 6.62, "beta": 105.32}, "sites": [["Mg", "2a", 0, 0, 0], ["Ag", "4i", 0.0857, 0, 0.4537], ["Ag", "4i", 0.1775, 0, 0.9176], ["Ag", "4i", 0.3688, 0, 0.8175], ["Ag", "4i", 0.4563, 0, 0.2677], ["Sn", "4i", 0.277, 0, 0.3502]], "relaxed_in": "r²SCAN", "starting_structure": "a calculated one from the Alexandria database"}, "values": {"plasma_frequency_eV": 5.78, "rms_fermi_velocity_1e5_m_per_s": 9.32, "resistivity_times_mean_free_path_1e-16_ohm_m2": 14.9, "lowest_plasma_frequency_eV": 5.48, "highest_plasma_frequency_eV": 6.05, "resistivity_times_mean_free_path_along_best_axis_1e-16_ohm_m2": 14.3, "resistivity_times_mean_free_path_along_worst_axis_1e-16_ohm_m2": 15.9}, "ground_state": {"method": "r²SCAN", "program": "dft", "energy_above_hull_meV_per_atom": 41, "magnetic_order": "none"}, "notes_on_the_results": {"notes": ["The plasma frequency is 6.05 eV at 25° from [101], 5.78 at 20° from [10−1] and 5.48 along b, with a root mean square of 5.78. On their own k-mesh, these sums have 0.27 states per eV and atom at the Fermi level.", "The resistivity times λ is 14.3 × 10⁻¹⁶ Ω m² at 30° from the normal to the ab plane, 14.4 at 10° from [10−1] and 15.9 along b, with a harmonic mean of 14.9."]}, "run_times": {"this_property": ["r²SCAN single point with band energies, 9 runs (11 atoms, 225 k-points): from 14 s (bands at 112 k-points) to 32 s (bands at 747 k-points) on 16 vCPUs, summing to 3.6 min.", "BoltzTraP2, band interpolation and Boltzmann transport, 4 runs (11 atoms): from 8 s (5 bands, 112 irreducible k-points) to 29 s (6 bands, 2,240 irreducible k-points) on 4 vCPUs (AMD EPYC), summing to 63 s.", "Together these used 63 vCPU-minutes."]}}